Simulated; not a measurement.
{"formula": "Ti5Rh6In", "space_group": "P2/m", "property": "electric field gradients and quadrupole couplings", "method": {"name": "r²SCAN", "program": "dft", "known_error": "In our tests on 74 crystals, none a known magnet or with a U, 83 quadrupole couplings lay typically 10% from the measured ones, but small ones can be far off, and in four salts with nearly degenerate d orbitals Fe's Mössbauer splittings were mostly 1.6 to 3 times too large."}, "notes": ["The gradients are for atoms at rest. Vzz is the tensor's principal value of largest size. A coupling is the size of eQVzz/h, for the isotope's tabulated quadrupole moment Q (Stone, IAEA, INDC(NDS)-0833, 2021). A site's number counts its element's sites in the structure's order.", "Spin–orbit coupling is left out, which can move the gradients at and beside In. In our tests it moved some heavy elements' by next to nothing, and Bi's in Bi₂Se₃ by over half.", "The gradients are those of the magnetic state, whose order, uneven filling of the orbitals or slight distortion can give a site a gradient or an asymmetry that the structure's symmetry forbids. Where it makes a site's atoms differ, the largest is given. An NQR line leaves out the hyperfine field of that order, which would split it.", "The remaining notes are on the crystal's structure and ground state.", "r²SCAN can give a metal moments that are too large, or that the real one lacks, and can choose the wrong order."], "caution": "Some of these results are doubtful; see the notes after them.", "structure": {"cell": {"a": 4.517, "b": 5.956, "c": 6.824, "beta": 100.81}, "sites": [["Ti", "1a", 0, 0, 0], ["Ti", "2m", 0.3121, 0, 0.6739], ["Ti", "2n", 0.3181, 0.5, 0.6727], ["Rh", "2j", 0.5, 0.2415, 0], ["Rh", "4o", 0.2002, 0.249, 0.3533], ["In", "1b", 0, 0.5, 0]], "relaxed_in": "r²SCAN", "starting_structure": "a calculated one from the Alexandria database"}, "values": {"sites": {"Ti1": {"Vzz_1e21_V_per_m2": -3.49, "asymmetry": 0.71, "isotope": "49Ti", "quadrupole_coupling_size_MHz": 20.9, "highest_NQR_line_MHz": 4.23}, "Ti2": {"Vzz_1e21_V_per_m2": -0.87, "asymmetry": 0.3, "isotope": "49Ti", "quadrupole_coupling_size_MHz": 5.22, "highest_NQR_line_MHz": 1.11}, "Ti3": {"Vzz_1e21_V_per_m2": 0.99, "asymmetry": 0.94, "isotope": "49Ti", "quadrupole_coupling_size_MHz": 5.92, "highest_NQR_line_MHz": 1.15}, "Rh1": {"Vzz_1e21_V_per_m2": 4.75, "asymmetry": 0.28}, "Rh2": {"Vzz_1e21_V_per_m2": 1.68, "asymmetry": 0.39}, "In": {"Vzz_1e21_V_per_m2": -4.32, "asymmetry": 0.61, "Vzz_axis": "at 37° to its shortest bond (to Rh)", "isotope": "115In", "quadrupole_coupling_size_MHz": 80.7, "highest_NQR_line_MHz": 13.0}}}, "ground_state": {"method": "r²SCAN", "program": "dft", "energy_above_hull_meV_per_atom": 14, "magnetic_order": "antiferromagnetic"}, "notes_on_the_results": {"notes": ["By Löwdin's projections, In's p orbital along the axis of Vzz holds 0.91 electrons, and the two across it 0.88 each on average. These counts move charge from anions to cations, so they compare only between sites with like neighbours, and to about 0.03 electron. In our tests an imbalance of under 0.2 electron followed the gradient poorly.", "At Ti1, Ti2, Ti3, Rh1 and Rh2, a coarser mesh of k-points may change the gradient by up to a quarter, or by 0.04 × 10²¹ V/m² where it is small.", "Where the asymmetry is near 1, Vzz's sign and axis say little."]}, "run_times": {"this_property": ["r²SCAN single point with electric field gradients, 2 runs (24 atoms, spin-polarised): 93 s (270 k-points) and 3.1 min (576 k-points) on 16 vCPUs (AMD EPYC).", "r²SCAN single point (24 atoms, 270 k-points, spin-polarised): 2.2 min on 16 vCPUs (AMD EPYC).", "Together these used 1.8 vCPU-hours."]}}